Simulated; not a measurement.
{"formula": "Cu2MnSnTeSe3", "space_group": "Cm", "property": "altermagnetism and spin splitting", "method": {"name": "r²SCAN+rVV10", "program": "dft", "known_error": "Its classing of a given order agreed with a second analysis for all 137 antiferromagnets in our tests, so it is as sure as the calculated order and structure."}, "notes": ["These values belong to the calculated collinear order, which may well not be the real one, and another order would have others.", "The values leave out spin–orbit coupling.", "The remaining notes are on the crystal's structure and ground state.", "r²SCAN+rVV10 can choose the wrong magnetic order, or give one to a crystal that really has none."], "caution": "The crystal's structure or ground state is in some doubt; see the notes after the results.", "structure": {"cell": {"a": 8.263, "b": 8.247, "c": 7.08, "beta": 125.23}, "sites": [["Cu", "4b", 0, 0.2373, 0], ["Mn", "2a", 0.5012, 0, 0.5307], ["Sn", "2a", 0.0159, 0, 0.5142], ["Te", "2a", 0.6082, 0, 0.2331], ["Se", "2a", 0.1284, 0, 0.241], ["Se", "4b", 0.1432, 0.2508, 0.7851]], "relaxed_in": "r²SCAN+rVV10", "starting_structure": "a calculated one from the Open Quantum Materials Database"}, "values": {"is_altermagnet": false, "largest_spin_moment_within_a_sphere_μB": 4.23}, "ground_state": {"method": "r²SCAN+rVV10", "program": "dft", "energy_above_hull_meV_per_atom": 41, "magnetic_order": "antiferromagnetic"}, "notes_on_the_results": {"notes": ["In the calculated order, spins are opposed in half of the Mn–Mn pairs at 5.84 Å and in none at 7.08 Å. The real crystal's pattern can be another.", "It isn't an altermagnet, since a translation takes one spin's atoms to the other's, which makes the two spins' bands the same at every k-point. None of the orders that were searched is one.", "The remaining notes are on the crystal's structure and ground state.", "The ground state's band edges weren't searched for again with spin–orbit coupling, so its gap with that may be too wide.", "Calculated moments can open a gap as narrow as this crystal's in one that is really a metal, as r²SCAN's do in TaSe₂, though a real gap may also be wider."]}}